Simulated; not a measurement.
{"formula": "YF3", "space_group": "P6_3cm", "property": "second-order optical susceptibility", "method": {"name": "r²SCAN perturbation theory to third order, for the electrons at low frequency with the ions held", "program": "The DFT code, with our own scripts for the figures over directions", "known_error": "In our tests on 17 crystals with gaps over 1.5 eV in r²SCAN, a main entry was typically 15% from the one measured with infrared light and at worst 3 times it, in NaNO₂, and small entries were far rougher."}, "notes": ["The response has local fields but no excitons, and keeps r²SCAN's own gap, which is about 8.5 eV on its k-mesh, though a mesh can miss the band edges.", "d is half of χ⁽²⁾, in Voigt's notation with x along a and z along c. Symmetry, and Kleinman's at low frequency, gives the entries that aren't listed, and all change sign in the inverted crystal.", "A powder's d is Kurtz and Perry's root mean square over orientations, which ignores phase matching. The largest d is a size, without its sign.", "Miller's ratio is the powder's d over the cube of the mean linear susceptibility.", "The remaining notes are on the crystal's structure and ground state.", "The gap of a halide in r²SCAN is typically 25 to 35% too narrow, by our tests."], "caution": "Some of these results are doubtful; see the notes after them.", "values": {"powder_d_pm_per_V": 0.01, "largest_d_with_pump_and_harmonic_polarised_alike_pm_per_V": 0.02, "light_polarised_for_that_d": "along c", "d_pm_per_V": {"d33": 0.02, "d31": -0.01}, "refractive_indices_for_light_polarised": {"across c": 1.634, "along c": 1.623}, "miller_ratio_pm_per_V": 0.002}, "measured": ["Measured on YF3 (Pnma): refractive index 1.46 (at 2500 nm)."], "structure": {"cell": {"a": 6.763, "c": 6.949}, "sites": [["Y", "6c", 0.3245, 0, 0], ["F", "2a", 0, 0, 0.0734], ["F", "4b", "1/3", "2/3", 0.4561], ["F", "6c", 0.2716, 0, 0.3311], ["F", "6c", 0.3852, 0, 0.6737]], "relaxed_in": "r²SCAN", "starting_structure": "a guess, made by putting other elements into another crystal's structure, and relaxing or resizing it with learned potentials"}, "ground_state": {"method": "r²SCAN", "program": "dft", "energy_above_hull_meV_per_atom": 29, "magnetic_order": "none"}, "notes_on_the_results": {"notes": ["A vibration at Γ is imaginary, at 49i cm⁻¹, so in r²SCAN the crystal would distort, unless zero-point motion or heat holds it. The values are for the structure as it stands.", "The remaining notes are on the crystal's structure and ground state.", "The crystal lies 29 meV per atom above another structure of this formula, a measured one (COD 4124705) in space group Pnma."]}, "run_times": {"this_property": ["r²SCAN DFPT Raman tensors and χ⁽²⁾ with their ground state (24 atoms, 3×3×3 k-mesh, further k-points of its own for the field's response): 53 s on 16 vCPUs (Intel Xeon)."]}}